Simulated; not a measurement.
{"formula": "BaY2In3", "space_group": "P4/mmm", "property": "optical response and colour of a metal", "method": {"name": "r²SCAN", "program": "dft", "known_error": "In our tests on 21 metals, its reflectance near 633 nm missed the measured one by 4 percentage points in the median, but by 19 to 28 in copper, TiN and AuAl₂, and in an earlier test by 38 in VN."}, "notes": ["The spectrum is that of independent particles, without local fields or spin–orbit coupling. The free electrons' damping isn't calculated, but taken as 0.1 eV. The transitions between bands are smeared by 0.1 eV, and their lifetimes, which would smooth peaks and dips, are left out.", "A reflectance is a flat surface's at normal incidence, and the colour is that of its mirror reflection in daylight. They and ε are means over polarisations. The film is free-standing and has that mean ε, and the sunlight is AM1.5G. The sphere is far smaller than the wavelength, and a value for a range is a mean over photon energy.", "The lowest plasmon is taken as the first energy at which ε₁ rises through zero with an ε₂ under 2, or under 5 if that zero is sharp. The strongest peak of energy loss can lie far higher. Over 8 eV ε₁ often grazes zero, so the plasmon can be many eV wide, and another zero could have counted. Its energy hasn't been tested against measurement."], "structure": {"cell": {"a": 3.881, "c": 11.956}, "sites": [["Ba", "1a", 0, 0, 0], ["Y", "2g", 0, 0, 0.3479], ["In", "1d", 0.5, 0.5, 0.5], ["In", "2h", 0.5, 0.5, 0.2044]], "relaxed_in": "r²SCAN", "starting_structure": "a calculated one from the Alexandria database"}, "values": {"unscreened_plasma_energy_of_free_electrons_eV": 3.59, "least_unscreened_plasma_energy_over_polarisations_eV": 2.13, "polarisation_of_plasmon_and_onset": "across c", "lowest_plasmon_eV": 11.3, "interband_onset_eV": null, "reflectance_percent": {"450 nm": 55, "550 nm": 57, "633 nm": 56, "650 nm": 56}, "permittivity_at_633_nm": {"ε1": -2.2, "ε2": 20}, "interband_ε2": {"0.5 eV": 25, "0.75 eV": 38, "1 eV": 35, "1.25 eV": 28, "1.5 eV": 25, "2 eV": 19, "3 eV": 11, "5 eV": 5.5}, "plasmonic_quality_−ε1/ε2_at_633_nm": 0.11, "colour_CIELAB": {"L*": 80, "a*": -1, "b*": 1, "C*": 1}, "sunlight_absorbed_by_an_opaque_piece_percent": 42, "daylight_through_a_10_nm_film_percent": 24, "width_of_hyperbolic_range_eV": 0.0, "absorption_of_a_small_sphere_in_water_um2_per_um3": {"400 to 700 nm": 18, "700 to 1350 nm": 5.2}, "mean_interband_ε2_from_800_to_2500_nm": 31}, "ground_state": {"method": "r²SCAN", "program": "dft", "energy_above_hull_meV_per_atom": 31, "magnetic_order": "none"}, "notes_on_the_results": {"notes": ["The free electrons' plasma energy is 3.59 eV (4.1 across c and 2.1 along c). The plasmon is given for light polarised across c, where the crystal conducts best. That polarisation's ε₁ first rises through zero at 0.72 eV, but with an ε₂ of 27 that is too damped to count as a plasmon. The lowest zero that is sharp, or has little loss, is the plasmon at 11.30 eV.", "Up to 8 eV, the mean ε₂ of the transitions between bands has local peaks of 40 at 0.8 eV and 6.5 at 5.3 eV. For light polarised across c, the ε₂ of the transitions between bands is already over 1 at 0.3 eV, the lowest energy that is looked at, so no onset is given. A clear window, in which it stays under 1 just above the plasmon, is looked for only where the plasmon lies under 5 eV.", "Between 0.5 and 5 eV, a small sphere of it in water absorbs with its most prominent peak at 4.52 eV, where its cross-section for each volume is 92 μm² per μm³ and ε is −2.1 + 4.5i. The sphere's plasmon needs ε₁ near −3.5 and a small ε₂.", "From 1.33 eV to 1.94 eV, ε₁ is negative for one polarisation and positive for another, and that is the widest of several such stretches. But to count as hyperbolic it has to be larger in size than ε₂ in both, and no such range is 0.05 eV wide. Within that stretch it comes nearest at 1.64 eV, where ε is −4.7 + 25i across c and 4.6 + 24i along c."]}, "run_times": {"this_property": ["r²SCAN single point with independent-particle optics (6 atoms, 324 k-points, 162-point k-mesh for the optics, 102 bands, k·p interpolation between the k-points): 66 s on 4 vCPUs (AMD EPYC)."]}}